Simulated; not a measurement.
{"property": "capture of carriers at a defect's level", "host": "zinc-blende GaAs", "formula": "GaAs", "space_group": "F-43m", "defect": "an interstitial Rh", "symbol": "Rh_i", "level": "(0/-1)", "series": ["Capture at the levels of Rh_i in zinc-blende GaAs", "Capture at the (0/-1) level of Rh_i in zinc-blende GaAs, alone and with a neighbouring defect", "Capture at the (0/-1) level of interstitials in zinc-blende GaAs", "Capture at the (0/-1) level of interstitial Rh, in several hosts"], "method": "Every value is calculated by DFT, and not measured, in our plane-wave PAW DFT code. Each is under its method's name: the screened hybrid HSE06; DD-r²SCAN, which is r²SCAN with a share of 1/ε∞ = 0.086 of unscreened exact exchange; the middle-range hybrid HISS; or plain r²SCAN, whose gap is too narrow. The cell has 216 sites, on r²SCAN's lattice, with one mean-value k-point and smooth cutoffs centred on 360 eV (HSE06 and HISS) and 450 eV (DD-r²SCAN and r²SCAN). The defect's runs and the band edges take large frozen cores for As. Each charge's start came from a search of many sites, shapes and spins in r²SCAN and HSE06. HSE06 relaxed those starts. To find two states that a downhill path joins, one charge's structure is then given the other charge and relaxed. Each method relaxed both states at those spins, and followed each along the line through the minima, with closed shells kept unpolarised. Lower electronic states were searched for at both minima's structures, and not at the other points. The points take a looser SCF tolerance than the default, which moved a test's energy by under 0.2 meV. Where the carrier leaves its orbital on the defect, the difference of the two curves is extended as a straight line. Levels have Kumagai and Oba's correction (Phys. Rev. B 89, 195205), and count from that method's own band edges. The ions beyond the cell are added, as a second vibration that a point charge displaces, to the relaxation energies, Huang–Rhys factors, light, barriers and cross-sections. Cross-sections follow Alkauskas, Yan and Van de Walle (Phys. Rev. B 90, 075202), on each method's anharmonic curves. All take HSE06's electron–phonon coupling with the bands within 26 meV of the edge, uncorrected for the cell's charge, and a point charge's Sommerfeld factor at HSE06's harmonic mean mass. That analysis is by our own code. There is no spin–orbit coupling, dispersion term, vibrational entropy or narrowing of the gap by vibrations.", "lab_check": {"result": "This kind missed most of the marks that were set before it was compared with measurements. Only its levels passed. The figures are HSE06's, mostly for Si, Ge and GaN, and no gate oxide or silicon nitride was checked.", "levels": "Passed in HSE06 and DD-r²SCAN, and missed in the other two. 55 of 57 were found, and missed by 0.13 eV on average (10% of the gap), and by up to 0.67. DD-r²SCAN's missed by 0.13, HISS's by 0.18 and r²SCAN's by 0.28. Differences within a host missed by 0.14 eV, which is 90% of their mean size, though those over 0.2 eV had the right sign in 93% of pairs. The only three in oxides (Ga₂O₃ and ZnO) were all about 0.4 eV too shallow (34 to 71% of their depth). HSE06's gaps of GaN and AlN are 8% too narrow, and the other hybrids' 5 to 16% too wide. Oxides' gaps may be further off.", "relaxation_energies": "Missed. 20 were too large by 0.17 eV on average (53% of the measured mean), as an offset and not a factor, and the other hybrids' were larger still. In GaN about 0.07 eV of that comes from how the measured ones are defined. Changes within a host were good to 28%, and those over 0.1 eV had the right sign in 96% of pairs. Ten phonon energies were 37% too low, largely as they leave out the ions beyond the cell.", "light": "Missed. All 16 energies were too low, by 0.45 eV on average (17%; DD-r²SCAN's missed by 12% and HISS's by 11%) and by up to 1.3 in ZnO, though changes over 0.2 eV within a host all had the right sign. Ten widths in GaN were within 11% on average, but their order was unreliable.", "cross_sections": "Missed badly. 30 of 44 got a value. The 16 that release under three times their relaxation energy were off by a median factor of 10, and by up to 10⁵. The other 14 were off by a median factor of about 6,000, and by up to 10¹⁰ or more, nearly all too low, as were all 7 at attractive centres.", "barriers": "Missed. The cross-sections' own had a value for only 11, which missed by 0.02 eV on average, or as much as their size. Of the 16 classical barriers on the curves, 8 were under 0.1 eV, and the rest were 0.12 to 2.3 eV. So a high barrier or a small cross-section here doesn't show that the real capture is slow."}, "known_error": "A random sample, of 69 levels of 25 defects, was repeated in HSE06 in a cell about twice as large, at one k-point. In gaps over 2 eV the levels moved by 0.3% of the gap on average, the relaxation energies by 1.5% of their mean and the barriers by 5% of theirs. In narrower gaps those were 1.3%, 7% and 27%, the last mostly in a few cases. Cross-sections typically moved under twofold, but at worst by over 10⁵ (in Ge). By the later, fuller set of those repeats, about one in nine distances between the minima, and one in seven Huang–Rhys factors, moved by 10% or more. Searching 26 crossings in all coordinates changed their barriers by about 20% of their mean, and lowered 5 by over 0.1 eV. In a small cell, VASP's HSE06 repeated 172 sums of the two relaxation energies to 0.3% of their mean in the wider gaps, and to 0.5% in the narrower. In one more it ended in another electronic state, and was 55% higher. A barrier that rests on an extended curve is rough. Searching 47 defects again, with three times the random moves, found a state that was over 0.1 eV lower at 5 of their 154 stable charges (3%), all in oxides.", "definitions": "Q is the mass-weighted distance along the straight line from the higher charge's minimum (x = 0) to the lower's (x = 1). A charge's relaxation energy is its energy at the other's structure above its own minimum. Its phonon energy is from the cell's curvature along Q about that minimum, and its Huang–Rhys factor counts the phonons in its relaxation. A barrier on the curves is the least classical energy at which the two states meet, with the carrier at its band's edge. Tunnelling or a crossing off the line can make a real activation energy far lower, and a repulsive centre's field adds to it. Marcus's is (released − λ)²/4λ, for the mean relaxation energy λ, where the two are within twofold. A capture is inverted if it releases more than the final charge's relaxation energy. Light's energies are vertical ones, between the level and that band's edge. They're given where they lie in the gap and both charges keep the carrier on the defect, and don't show that it glows. A width is at half height, for a Gaussian. It takes one vibration along the line for all those in the cell, and so is narrower than they would give wherever soft and stiff ones both take part. A cross-section is for direct capture by many phonons alone, into one final structure, and is the coefficient over √(3kT/m), with the density-of-states mass. It leaves out capture through excited or hydrogen-like states, other vibrations, Auger capture and light, so a real one can be far larger. The carrier is taken to be in its band, though many oxides trap holes by themselves. A host's atom between the sites, with an empty site beside it, has sometimes just swung aside by about 1 Å, with its bonds whole. A small v is a vacancy.", "notes_with_values_in_HSE06_unless_they_name_another_method": ["Some of these results are doubtful; see the notes after them."], "band_gap_eV": {"HSE06": 1.35, "DD-r²SCAN": 1.35, "HISS": 1.72, "r²SCAN": 0.96}, "level_above_valence_band_eV": {"HSE06": 1.03, "DD-r²SCAN": 0.96, "HISS": 1.35, "r²SCAN": 0.71}, "distance_between_the_minima_u½Å": {"HSE06": 8.24, "DD-r²SCAN": 8.0, "HISS": 8.95, "r²SCAN": 7.58}, "longest_move_of_an_atom_Å": {"HSE06": 0.73, "DD-r²SCAN": 0.71, "HISS": 0.83, "r²SCAN": 0.66}, "part_of_each_relaxation_energy_from_ions_beyond_the_cell_eV": 0.01, "states": [{"charge": 0, "net_spin_μB": 1, "structure_in_HSE06": "One Rh lies between the sites, with 4 Ga at 2.49 to 2.61 Å and 6 As at 2.72 to 3.19 Å.", "relaxation_energy_eV": {"HSE06": 0.37, "DD-r²SCAN": 0.32, "HISS": 0.44, "r²SCAN": 0.26}, "phonon_energy_meV": {"HSE06": 9, "DD-r²SCAN": 8, "HISS": 9, "r²SCAN": 8}, "Huang_Rhys_factor": {"HSE06": 42.0, "DD-r²SCAN": 37.0, "HISS": 47.0, "r²SCAN": 32.0}}, {"charge": -1, "net_spin_μB": 0, "structure_in_HSE06": "One Rh lies between the sites, with 4 Ga at 2.42 to 3.16 Å and 3 As at 2.53 Å.", "relaxation_energy_eV": {"HSE06": 0.48, "DD-r²SCAN": 0.47, "HISS": 0.58, "r²SCAN": 0.41}, "phonon_energy_meV": {"HSE06": 9, "DD-r²SCAN": 9, "HISS": 8, "r²SCAN": 9}, "Huang_Rhys_factor": {"HSE06": 53.0, "DD-r²SCAN": 51.0, "HISS": 69.0, "r²SCAN": 44.0}}], "electron_capture": {"reaction": "Rh_i(0) + e⁻ → Rh_i(-1)", "centre": "neutral", "energy_released_eV": {"HSE06": 0.33, "DD-r²SCAN": 0.39, "HISS": 0.37, "r²SCAN": 0.25}, "barrier_on_the_curves_eV": {"HSE06": 0.03, "DD-r²SCAN": 0.01, "HISS": 0.04, "r²SCAN": 0.03}, "Marcus's_barrier_eV": {"HSE06": 0.01, "DD-r²SCAN": 0.0, "HISS": 0.01, "r²SCAN": 0.01}, "absorbed_light_that_frees_the_carrier_eV": {"HSE06": 0.7, "DD-r²SCAN": 0.71, "HISS": 0.81, "r²SCAN": 0.51}, "doubts_on_the_cross_section": "The coupling along the line is very weak, as it is where symmetry forbids it, so other vibrations, or a band just past the edge, may carry the capture.", "direct_multiphonon_cross_section_at_300_K_cm²": {"HSE06": 7.1e-23, "HISS": 4.9e-23, "r²SCAN": 8e-23}, "its_range_among_the_hybrids_in_decades": 0.2, "in_HSE06": {"coupling_eV_per_u½Å": 0.0, "coupling_taken_at": "Rh_i(0)", "Sommerfeld_factor_at_300_K": 1.0, "coefficient_at_300_K_cm³_per_s": 3.4e-15, "cross_section_cm²": {"150 K": 4.8e-23, "450 K": 6.9e-23}, "its_activation_energy_near_300_K_eV": 0.0}}, "hole_capture": {"reaction": "Rh_i(-1) + h⁺ → Rh_i(0)", "centre": "attractive", "energy_released_eV": {"HSE06": 1.03, "DD-r²SCAN": 0.96, "HISS": 1.35, "r²SCAN": 0.71}, "barrier_on_the_curves_eV": {"HSE06": "not found, as the level stops moving", "DD-r²SCAN": "not found, as the level stops moving", "HISS": "not found, as the level stops moving", "r²SCAN": "not found, as the level stops moving"}, "Marcus's_barrier_eV": {"HSE06": 0.21, "DD-r²SCAN": 0.2, "HISS": 0.34, "r²SCAN": 0.1}, "emitted_light_eV": {"HSE06": 0.65, "DD-r²SCAN": 0.64, "HISS": 0.91, "r²SCAN": 0.44}, "no_cross_section": "The curves give none."}, "agreement_between_methods": {"the_level_lies": {"in the gap's upper half": "HSE06, DD-r²SCAN, HISS and r²SCAN"}, "the_electron's_capture_is": {"not inverted": "HSE06, DD-r²SCAN, HISS and r²SCAN"}, "the_hole's_capture_is": {"inverted": "HSE06, DD-r²SCAN, HISS and r²SCAN"}, "range_of_λ_among_the_hybrids_as_percent_of_its_mean": 25}, "atoms_in_HSE06": {"orbital_that_takes_the_carrier": "By Löwdin's projections at x = 0.43 and one k-point, which can make like atoms differ, it has 59% on Rh1 (mostly d), and 4% on the half of the atoms that is furthest from the defect.", "bonds_and_near_distances_that_change_most_Å_from_0_to_-1": ["As4–Rh1 2.847 → 3.462", "As5–Rh1 2.847 → 3.462", "Ga4–Rh1 2.614 → 3.155", "As3–Rh1 2.805 → 2.529", "As2–Rh1 2.804 → 2.529", "As6–Rh1 3.191 → 3.464"], "columns": "atom | place at x = 0, in Å from the defect's middle | move to x = 1, in Å | moments at x = 0 and 1, in μB | Bader charges likewise", "nearest_atoms": ["Rh1 | 0.00 0.00 0.00 | -0.47 -0.29 -0.47 | 0.69 0.00 | -0.29 -0.55", "Ga1 | -1.46 -1.34 1.51 | 0.03 0.10 0.03 | 0.01 0.00 | 0.81 0.80", "Ga2 | 1.51 -1.34 -1.46 | 0.03 0.10 0.04 | 0.01 0.00 | 0.81 0.80", "Ga3 | -1.37 1.71 -1.37 | -0.06 0.01 -0.06 | 0.01 0.00 | 0.82 0.80", "Ga4 | 1.41 1.70 1.41 | -0.06 -0.16 -0.06 | 0.01 0.00 | 0.82 0.82", "As1 | 0.02 -2.72 0.02 | 0.01 0.01 0.01 | -0.01 0.00 | -0.76 -0.75", "As2 | -2.80 0.21 0.04 | -0.10 0.02 -0.01 | 0.03 0.00 | -0.79 -0.75", "As3 | 0.04 0.21 -2.80 | -0.01 0.02 -0.10 | 0.03 0.00 | -0.79 -0.75", "As4 | 2.84 0.21 0.00 | 0.08 0.00 0.01 | 0.03 0.00 | -0.79 -0.80", "As5 | 0.00 0.21 2.84 | 0.01 0.00 0.08 | 0.03 0.00 | -0.79 -0.80", "As6 | 0.02 3.19 0.02 | -0.01 -0.08 -0.01 | -0.01 0.00 | -0.78 -0.79"]}, "curves_in_HSE06": {"columns": "x | Q in u½Å | the cell's energy in eV above its own minimum, of Rh_i(0) | of Rh_i(-1). Brackets mark a point that the curve leaves out, as one charge's electrons are changing their state there or before it, and a dash one that wasn't obtained.", "points": ["-1.29 | -10.63 | 2.679 | –", "-1.07 | -8.82 | 1.491 | (1.728)", "-0.82 | -6.80 | 0.704 | (0.993)", "-0.41 | -3.40 | 0.125 | (0.582)", "0.00 | 0.00 | 0.000 | 0.465", "0.14 | 1.18 | 0.011 | 0.396", "0.29 | 2.36 | 0.045 | 0.308", "0.43 | 3.53 | 0.100 | 0.214", "0.57 | 4.71 | 0.174 | 0.126", "0.71 | 5.89 | 0.259 | 0.056", "0.86 | 7.07 | 0.328 | 0.014", "1.00 | 8.24 | 0.356 | 0.000", "1.41 | 11.64 | 0.386 | 0.086", "1.82 | 15.04 | 0.505 | 0.289", "2.24 | 18.44 | 0.845 | 0.693", "2.65 | 21.84 | (1.469) | 1.356"]}, "host_crystal": {"primitive_cell_Å": ["2.8340 -2.8341 0.0000", "-2.8340 0.0000 -2.8340", "2.8340 2.8341 0.0000"], "supercell_matrix": [[3, 6, 3], [3, 0, 3], [3, 0, -3]], "nearest_image_Å": 17, "means_over_directions_in_r²SCAN": {"optical_permittivity": 11.67, "static_permittivity": 13.6, "mean_longitudinal_optical_phonon_meV": 36}, "masses_of_one_band_and_valley_in_HSE06": {"electron": {"density_of_states": 0.061, "harmonic_mean": 0.061}, "hole": {"density_of_states": 0.58, "harmonic_mean": 0.13}}}, "notes_on_the_results": {"notes_with_values_in_HSE06_unless_they_name_another_method": ["In HSE06, DD-r²SCAN, HISS and r²SCAN the level stops moving along the line before it reaches the valence band. An excited state, which an extended curve may follow, or other motions could still take it there, so this doesn't show that holes are captured slowly.", "In HSE06, DD-r²SCAN, HISS and r²SCAN an atom moves by over 0.6 Å, so one straight vibration describes the change only roughly.", "In this host bonds that should be equal can come out slightly unequal. "]}, "run_times": ["HSE06 relaxation and search for lower electronic states in our DFT code, 3 runs (217 atoms): 36 to 50 s each on one H100.", "HSE06 in our DFT code: both charges' relaxations, the points of both curves, and the searches for lower electronic states (217 atoms): 420 s on one H100.", "HSE06 relaxation of the perfect supercell, and band edges in the primitive cell, in our DFT code (216 atoms): 17 s on one H200.", "HSE06 electron–phonon couplings with the band edges in our DFT code (217 atoms): 265 s on one H100.", "DD-r²SCAN in our DFT code: both charges' relaxations, the points of both curves, and the searches for lower electronic states (217 atoms): 555 s on one H100.", "DD-r²SCAN relaxation of the perfect supercell, and band edges in the primitive cell, in our DFT code (216 atoms): 23 s on one H100.", "HISS in our DFT code: both charges' relaxations, the points of both curves, and the searches for lower electronic states (217 atoms): 570 s on one H100.", "HISS relaxation of the perfect supercell, and band edges in the primitive cell, in our DFT code (216 atoms): 28 s on one H200.", "r²SCAN in our DFT code: both charges' relaxations, the points of both curves, and the searches for lower electronic states (217 atoms): 2,977 s on 32 vCPUs (AMD EPYC 9755).", "r²SCAN relaxation of the perfect supercell, and band edges in the primitive cell, in our DFT code (216 atoms): 41 s on 32 vCPUs (AMD EPYC)."]}